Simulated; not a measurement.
{"formula": "BiB2O4(OH)", "space_group": "P3_1", "property": "spin–orbit splittings at the band edges", "method": {"name": "r²SCAN with spin–orbit coupling", "program": "dft", "known_error": "In our tests on 11 semiconductors with no atom heavier than tellurium, r²SCAN's split-off energies were typically 5% under the measured ones (in Carrier and Wei, arXiv:cond-mat/0403409), while its gaps are usually too narrow, and its spin splittings have had only one test against measurement (Sakano et al., arXiv:1205.3005)."}, "notes": ["The bands, and so the gap, were made self-consistent with spin–orbit coupling, with no atom moved.", "Coordinates of k are in the reciprocal axes of the conventional cell.", "The remaining notes are on the crystal's structure and ground state.", "With spin–orbit coupling a gap in r²SCAN is usually too narrow, so it needn't be nearer the real one than the gap without."], "structure": {"cell": {"a": 6.688, "c": 6.681}, "sites": [["Bi", "3a", 0.0505, 0.4328, 0], ["H", "3a", 0.5681, 0.2388, 1.0093], ["B", "3a", 0.1105, 0.103, 0.402], ["B", "3a", 0.3899, 0, 0.2156], ["O", "3a", 0.0125, 0.0677, 0.9293], ["O", "3a", 0.1335, 0.3353, 0.4081], ["O", "3a", 0.144, 0.5765, 0.6929], ["O", "3a", 0.3405, 0.1487, 0.3438], ["O", "3a", 0.5455, 0.3968, 0.7694]], "relaxed_in": "r²SCAN", "starting_structure": "a calculated one from the Materials Cloud three-dimensional crystals database, as copied in the data set Massive Atomic Diversity"}, "values": {"r²SCAN_gap_without_the_coupling_eV": 4.15, "r²SCAN_gap_with_the_coupling_eV": 3.33, "valence_top_at": "M", "conduction_bottom_at": "near k = (0.5, −0.17, 0.33)", "valence_spin_splitting_meV": 0, "valence_spin_splitting_coefficient_α_eV_Å": "under 0.05", "conduction_spin_splitting_meV": 430}, "measured": ["Measured: band gap 4.28 eV (powder, 295 K, UV-Vis diffuse reflectance)."], "ground_state": {"method": "r²SCAN", "program": "dft", "energy_above_hull_meV_per_atom": 5, "magnetic_order": "none"}, "notes_on_the_results": {"notes": ["Without the coupling, neither edge is a threefold level that lies clear of the other bands, so no split-off energy is given.", "Spins at the valence edge: the band's two branches lie within 1 meV of each other. Near M they have no splitting that is linear in k, or one with a coefficient under 0.05 eV Å. The fit gives about 0.037, which is too small to be resolved here.", "Spins at the conduction edge: the next level's spin isn't opposed to the edge's. The edge and the nearest level with an opposed spin lie 430 meV apart. The edge is a valley away from the k-points at which time reversal makes them meet, so it has no linear coefficient. Of such points the band comes nearest to the edge at L, 73 meV higher, near which its branches part by 2αk, with α of 0.63 eV Å roughly along [1 3 3], 0.34 along [3 −1 2], and 0.07 at right angles to both.", "The remaining notes are on the crystal's structure and ground state.", "Without spin–orbit coupling, a wide gap in r²SCAN of an oxide of Bi is typically within about 10% of the measured edge of absorption."]}, "run_times": {"this_property": ["r²SCAN+SOC single point with band energies (27 atoms, 4×4×4 k-mesh, with a search for the band edges over many further k-points): 42 s on 16 vCPUs (AMD EPYC)."]}}